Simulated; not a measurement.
{"formula": "MgFe2AsO4", "space_group": "C2/c", "property": "a calculation that gave no result", "of": {"calculation": "magnetocrystalline anisotropy", "settings": {"functional": "r2SCAN", "self-consistent": false}}, "method": {"name": "magnetocrystalline anisotropy, for the crystal as relaxed in r²SCAN+U (U = 2.5 eV on Fe)", "program": "dft"}, "notes": ["The remaining notes are on the crystal's structure and ground state.", "r²SCAN+U can choose the wrong magnetic order, or give one to a crystal that really has none."], "caution": "The crystal's structure or ground state is in some doubt; see the notes after the results.", "structure": {"cell": {"a": 8.174, "b": 8.754, "c": 6.127, "beta": 124.99}, "sites": [["Mg", "4c", 0.25, 0.25, 0], ["Fe", "4a", 0, 0, 0], ["Fe", "4d", 0.25, 0.25, 0.5], ["As", "4b", 0, 0.5, 0], ["O", "8f", 0.0179, 0.256, 0.5242], ["O", "8f", 0.2069, -0.0116, 0.3905]], "relaxed_in": "r²SCAN+U (U = 2.5 eV on Fe)", "starting_structure": "a calculated one from the Alexandria database"}, "ground_state": {"method": "r²SCAN+U", "program": "dft", "energy_above_hull_meV_per_atom": 409, "magnetic_order": "antiferromagnetic"}, "notes_on_the_results": {"notes": ["The anisotropy is not settled, since the spins' response to spin–orbit coupling comes out unstable. An unstable response may be the method's fault, or the calculated collinear order may be no minimum.", "The remaining notes are on the crystal's structure and ground state.", "The crystal comes out as a metal with its U, which suits insulators: a U favours moments, and an order of charges or orbitals that would open a gap can be missed."]}, "run_times": {"this_calculation": ["r²SCAN single point with force-theorem magnetic anisotropy, stopped by an error, 3 runs (16 atoms, 80 k-points, spin-polarised): 44 to 98 s each on 16 vCPUs (AMD EPYC), summing to 3.2 min."]}}